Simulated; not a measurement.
{"formula": "Ti3SiN4", "space_group": "Pm-3m", "property": "plasma frequency and Fermi velocity", "method": {"name": "r²SCAN", "program": "The DFT code and BoltzTraP2 26.3.1", "known_error": "In our tests on 28 metals, its plasma frequencies missed the measured ones by 13% in the median and were mostly too high, most of all in the magnets Fe and FeSn, at 1.7 and 2.6 times the measured."}, "notes": ["BoltzTraP2 interpolated the bands from 16269 irreducible k-points. The sums over the Fermi surface are at 300 K, without spin–orbit coupling, averaged over magnetic domains. The plasma frequency is Drude's, unscreened. All electrons are taken to have one mean free path λ, which isn't calculated. Correlations that make electrons heavier are left out.", "These are the figures of the magnetic order that is given, and can change much with that order."], "caution": "The crystal's structure or ground state is in some doubt; see the notes after the results.", "structure": {"cell": {"a": 4.228}, "sites": [["Ti", "3c", 0, 0.5, 0.5], ["Si", "1a", 0, 0, 0], ["N", "1b", 0.5, 0.5, 0.5], ["N", "3d", 0.5, 0, 0]], "relaxed_in": "r²SCAN", "starting_structure": "an ordered model of a disordered alloy, made by putting other elements into a structure from the Materials Project or the Crystallography Open Database and relaxing it with the learned potential PET-OMat"}, "values": {"plasma_frequency_eV": 5.8, "rms_fermi_velocity_1e5_m_per_s": 4.93, "resistivity_times_mean_free_path_1e-16_ohm_m2": 8.13}, "ground_state": {"method": "r²SCAN", "program": "dft", "energy_above_hull_meV_per_atom": 467, "magnetic_order": "antiferromagnetic", "kind_of_order_is_decided_in_this_method": false}, "notes_on_the_results": {"notes": ["The remaining notes are on the crystal's structure and ground state.", "The magnetic order is undecided, since the lowest states are too close to rank with confidence. Only some starts reach its moments, and DFT often gives such a metal moments that the real one lacks, so this one's may not be real."]}, "run_times": {"this_property": ["r²SCAN single point with band energies, 46 runs (16 atoms, 9×9×9 k-mesh, spin-polarised): from 13 s (bands at 65 k-points) to 43 s (bands at 775 k-points) on 16 vCPUs (AMD EPYC), summing to 23 min.", "BoltzTraP2, band interpolation and Boltzmann transport, 5 runs (16 atoms, 14 bands): from 13 s (65 irreducible k-points) to 71 s (2,736 irreducible k-points) on 4 vCPUs (AMD EPYC), summing to 2.2 min.", "BoltzTraP2, band interpolation and Boltzmann transport, 2 runs (16 atoms, 14 bands): 4.8 min (7,613 irreducible k-points) and 17 min (16,269 irreducible k-points) on 32 vCPUs (AMD EPYC).", "Together these used 18 vCPU-hours."]}}